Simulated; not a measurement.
{"formula": "SnNS", "space_group": "P2_1/c", "property": "large polarons", "method": {"name": "r²SCAN+rVV10, by Fröhlich's model and Feynman's solution of it, from the band masses, the Born charges and the vibrations at Γ, with the response to a field in r²SCAN", "program": "dft", "known_error": "In our tests on six simple semiconductors and halides, the electrons' coupling lay within 20% of the value that follows from measurements in five (listed by Devreese, arXiv:cond-mat/0004497) and was half of it in CuCl (whose measured phonon we took from memory), and holes, edges of d or f bands and compounds of Pb, Bi or Po weren't tested."}, "notes": ["Spin–orbit coupling is left out. Where an edge is made of the levels of Sn, other than s levels, it can change that carrier's mass severalfold, and the other values change with the mass.", "Masses are in electron masses, at the polar phonons' energy from each band edge, and α is the Fröhlich coupling. The model leaves out short-range forces, which can trap a carrier whatever its α.", "Here k is in the reciprocal vectors of the cell that is given.", "The remaining notes are on the crystal's structure and ground state.", "The gap in r²SCAN+rVV10 is typically 20 to 30% too narrow, by our tests."], "caution": "Some of these results are doubtful; see the notes after them.", "values": {"electron_frohlich_coupling": null, "electron_polaron_binding_meV": null, "electron_polaron_mass_m_e": null, "hole_frohlich_coupling": null, "hole_polaron_binding_meV": null, "hole_polaron_mass_m_e": null, "mean_longitudinal_polar_phonon_meV": null}, "structure": {"cell": {"a": 9.331, "b": 4.037, "c": 8.149, "beta": 102.59}, "sites": [["Sn", "4e", 0.1607, 0.2479, 0.1648], ["N", "4e", 0.514, 0.0841, 0.0539], ["S", "4e", 0.1194, 0.7498, 0.4046]], "relaxed_in": "r²SCAN+rVV10", "starting_structure": "a calculated one from the Alexandria database"}, "ground_state": {"method": "r²SCAN+rVV10", "program": "dft", "energy_above_hull_meV_per_atom": 65, "magnetic_order": "none"}, "notes_on_the_results": {"notes": ["A vibration at Γ is imaginary, at 78i cm⁻¹, so the crystal would distort. That vibration's kinetic energy is 79% S and 21% Sn.", "ε∞ is 8.13. What follows is for the undistorted crystal, and leaves out any vibration that stays imaginary with the long wave's own field. By the others, 1/ε∞ − 1/ε₀, as a mean over directions, is 0.173. The longitudinal polar modes that screen most lie between 4 and 29 meV. One mean stands for them only roughly. Of all this, only ε∞ counts as a value.", "Electrons, at a point near k = (0.5, 0.39, 0): the conductivity mass is 0.27, and α uses ⟨√m⟩² = 0.36. Summed over the polar modes, α is 5.00, and with a mean phonon of 12 meV the length √(ħ/2mω) is 29.7 Å. The polaron is bound by 64.9 meV, and its mass is 1.4. By direction and band, the masses run from about 0.17 to 4.1 or more, so one mass stands for them only roughly. Another valley at a point near k = (0.38, 0, 0.22), 0.09 eV further from the gap, is left out. None of these numbers for the electrons counts as a value, since the crystal would distort.", "Holes, at a point near k = (0.22, 0, 0.23): the conductivity mass is 0.25, and α uses ⟨√m⟩² = 0.33. Summed over the polar modes, α is 4.49, and with a mean phonon of 13 meV the length √(ħ/2mω) is 30.4 Å. The polaron is bound by 60.8 meV, and its mass is 0.74. By direction and band, the masses run from about 0.14 to 2.4 or more, so one mass stands for them only roughly. None of these numbers for the holes counts as a value, since the crystal would distort, and since in r²SCAN+rVV10 another valley at a point near k = (0.48, 0.38, 0), or a flat stretch of the band, lies within 0.05 eV of their edge, and the model leaves that out."]}, "run_times": {"this_property": ["r²SCAN+rVV10 finite-difference Γ-point phonons with their ground state (12 atoms, 48 k-points): 73 s on 16 vCPUs (Intel Xeon).", "r²SCAN DFPT permittivity and Born charges with their ground state (12 atoms, 48 k-points, 144-point k-mesh for the density and further k-points of its own for the field's response): 71 s on 16 vCPUs (Intel Xeon).", "r²SCAN+rVV10 single point with band energies, 2 runs (12 atoms, 36 k-points, bands at 197 k-points): 12 to 33 s each on 16 vCPUs.", "r²SCAN+rVV10 single point with band energies, 6 runs (12 atoms, 36 k-points): from 5 s to 7 s (both of those: bands at 1 k-point) on 4 vCPUs (AMD EPYC), summing to 34 s.", "Together these used 53 vCPU-minutes."]}}